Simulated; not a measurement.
{"film": "Cu", "face": "Cu(111)", "precursor": "[Cu(iPr-amd)]2", "co_reactants": ["(CH3)2NNH2"], "abbreviations": {"HiPr-amd": "N,N'-diisopropylacetamidine, C8H18N2", "iPr-amd": "N,N'-diisopropylacetamidinate, C8H17N2"}, "about": "A calculated cycle of thermal atomic layer deposition (ALD), in growth on one face of the film itself, so it says nothing of nucleation on another material. Its values are calculated, and use a measurement only where they say so. The precursor and the process may never have been tried, and volatility wasn't calculated. * marks an adsorbed species, (g) a gas and (s) a solid. Formulas show which atoms are joined, and no multiple bonds.", "caveat": "In rev-vdW-DF2's tests of this slab with Cl, CO and an adatom, a finer k-mesh than the energies' moved an energy of adsorption by up to 0.02 eV (1.4%), a wider cell (where the site was the same) by 0.03 eV (2.2%), and more held layers by 0.04 eV (3.0%), where the percentages are of those energies' mean size.", "series": ["Thermal ALD on Cu(111) with (CH3)2NNH2, in which the metal's precursor changes", "Thermal ALD on Cu(111) from [Cu(iPr-amd)]2, in which the co-reactant changes", "Thermal ALD from [Cu(iPr-amd)]2 and (CH3)2NNH2, in which the film or its face changes"], "conditions": "[Cu(iPr-amd)]2 at 10 Pa for 2 s, then (CH3)2NNH2 at 100 Pa for 10 s, each followed by 5 s in vacuum. Single Cu(iPr-amd) units are in equilibrium with larger molecules, which are taken to land as such units with no barrier.", "method": {"slab": "The slab was cut from the crystal at rev-vdW-DF2's lattice (a = 3.608 Å), and is 6.2 Å thick, with its lowest 50% of atoms held.", "dft": "Plane-wave PAW DFT in our DFT code. Each adsorbed fragment and each step was calculated alone on a slab about 11 to 14 Å wide. Learned potentials proposed poses and paths, and rev-vdW-DF2 gave the structures and the adsorbates' harmonic vibrations. r²SCAN+rVV10, optB88-vdW and RPBE are single points on those. optB88-vdW is close kin to rev-vdW-DF2, so their agreement shows little. RPBE has no dispersion, and can leave a molecule unbound on those structures, which acts as a false barrier to its landing, so its kinetics means little for bulky precursors.", "network": "The steps were listed by rule: the loss of each ligand, the scissions of small fragments, chosen transfers of H and of ligands, and the ways to volatile products. A step outside that list may be faster. A metal complex or silane that any of our cycles doses is taken only in the pose in which it lands, even where a step makes it on the face. Some have a form that is lower by 0.2 to about 2 eV, so such a step can be far too slow. A larger ligand breaks down only by the one or two routes that a rough search with the learned potential PET-MAD found easiest, and takes H in one order. That choice matters: for one Ru precursor, adding other cycles' carbon fragments cut the growth 7 to 600 times, and the precursor's own deposition thousands of times.", "rates": "Harmonic transition-state theory, on the adsorbates' own modes less a saddle's lowest, with those under 50 cm⁻¹ raised to that, and ideal gases with their full entropy. There's no tunnelling, and equivalent paths count once. Diffusion and a molecule's landing in its adsorbed state are assumed to have no barrier. An atom joins or leaves a solid, with no barrier, as a bare adatom. On a flat face a lone one usually lies well above the solid, so the last ligand may leave more easily at a real step or island. A metal atom can also do so with one of the face's O, as at a kink, and in a further run with one halogen. Either can give etching, which may or may not be real. Where DFT's layers of a compound film's own elements, or of Al or Zn, gather into islands, atoms also pass straight between those and the solids, which can speed etching as well as growth, though a step's values are a lone adatom's. Other atoms first have to leave theirs.", "simulation": "Our own mean-field rate equations, with 15 sites a nm² and nothing fitted to measurements, ran from the clean face for up to 100 cycles. Residues can go on building up for thousands, so even a growth that isn't marked as still changing may later fall, or stop. By-products never return, one with a metal, Si or B but no C or H leaves no faster than its vapour pressure in that functional allows (where it isn't also a reactant, and the calculated solids and 100 Pa of O2 can make it up; RPBE's is often many powers of ten above the others', and can give false etching), and the face keeps its structure. In a cycle, residues stay on top and block the face, and a solid that their chemical potentials favour is only noted. The precursor was also run by itself, on the steps that all its cycles on this face share, and once more with its metal's carbides, nitrides, oxides and phosphides free to grow and one atomic layer of the film within reach. Any carbon of its own can also become graphite, with no barrier, in a third such run, and in no other. In those three its own O, and its N except on a nitride, are crowded as its other fragments are. No other solid has a surface of its own, so the model can miss the growth of an oxide that ends a real window. The cycles ended sooner only where they repeated exactly, or were very slow to integrate. Any others are marked as still changing if their deposit varied by over 5% plus 0.005 atoms a nm² in the last 30, unless they swing. A swing's mean can depend on the time steps. Bare foreign adatoms that are under 1e-20 a site name no solid, unless the face also holds islands of them, or bare carbon chains.", "crowding": "A fragment's binding weakens as in DFT's layers of it, or of one with the same two or more atoms other than H, and steeply beyond the densest, which a small cell can make too sharp for a large ligand. Any other, and NH3, is raised by the layer's spreading pressure times its van der Waals footprint, and if it's volatile by at most its binding. Any attraction in DFT's layers is left out, unless single atoms gather into islands. A gas with a calculated vapour pressure counts as volatile above 1e-4 Pa, a sharp switch that can itself start or stop the growth. Only this cycle's own layers lend their curves, so another cycle on this face may crowd the same fragment differently. A molecule that may lie on top of the layer takes almost no room, so one that evaporates slowly can pile up past a layer. A metal complex's saddle is raised as its reactants are, and any other by the mean of its two sides. There are no hydrogen bonds between unlike species, so NH3 and H2O are hindered too much. In 5678 of our rev-vdW-DF2 calculations of a fragment or a saddle in a layer of another, made after this rule was chosen, the mean rise was 0.52 eV, and 0.80 eV by this rule, whose mean error was 0.50 eV (77% of the rises' mean size). 40% of those layers were of O, CO, Cl or F, and 75% on pure metals. A full layer can jam, since a step's products need their whole size in it, which can give a false lack of growth. Growth can be very sensitive to those sizes: making one residue 7% smaller cut one cycle's a hundredfold, and giving fragments that differ only in H their own sizes, in place of one, moved some onsets by over 200 K, in several functionals alike. The model also assumes that H crowds only H, that bare metal atoms crowd only each other, that a co-reactant's own O, N, halogen, Si, B, Al or Zn species crowd only each other (but for O beside a halide or oxide precursor), and that all the rest crowd each other. In DFT's layers those groups do crowd each other. The assumption stands in for a real layer's defects and for reactions on top of it, so the groups' amounts can add up to more than a real face holds. One further run has a single group. Where a layer was calculated in two cells, and its lone fragment binds more strongly in the wider one than in the narrower, that gain is left out, as is any smaller repulsion."}, "checks_against_measurements": ["This model missed our pass mark against published processes (70% of each outcome right, and temperatures within 50 K, better than guessing their median and 75% in order). So did an earlier version, whose cases guided its changes. It ran at its own doses, on flat faces, and is fitted to no case, but wasn't built blind to any. Growth counted, self-limited or not, at any temperature that the paper tried, unless one foreign solid stayed favoured. The figures are rev-vdW-DF2's. Its new cases are too few for a pass. Of 6 processes that grew the metal, it grew it in 3, but all of those are just old cases with one more dose. In 6 that grew an oxide or a nitride, it grew no metal, but nothing else either. For 7 precursors, its temperatures of decomposition were a mean 219 K from the published ones (42% of the absolute temperature; +162 K with its sign), or 120 K (23%; +40 K) if their carbon can become graphite, against 85 K for guessing their median. Many of the published ones are only upper bounds, and one is disputed. On the old cases, which are no test of the changes, it grew the metal in 19 of the 24 that did (RPBE in 4, and rev-vdW-DF2 in 2 if every adsorbate crowds every other), and wrongly in 3 of the 11 that didn't. It was off by 78 K (16%; +58 K) in 18 lowest reported temperatures of growth, against 47 K for guessing, and by 267 K (50%; +255 K) in 8 of decomposition, or 126 K (24%; +37 K) with graphite, against 86 K. Temperatures outside 50 to 650 °C count as those ends, and without graphite 9 of the 15 precursors didn't decompose below 650 °C. Most of the processes that grew the metal burn the ligands of Ru, Rh or Ir, and none confirms the model's growth from a chloride, or of a silicide or an aluminide.", "The model also missed our pass mark on published processes for Co, Cu, Ni, Pt, W and four nitrides, with no silicide or aluminide among them. They were listed beforehand, but the model was then changed after runs on closely related cycles, and a few weren't calculated. In rev-vdW-DF2 it grew the metal in 13 of 15 that did (7 if every adsorbate crowds every other, and 4 in RPBE), though two of those were only a Cu precursor's own decomposition. The count stayed at 13 until more of nitrogen's steps were added, which made it 14, but that came after these results had been seen, so the gain is no test. It grew the metal in just 2 of 12 more that had been set aside as poorer tests. It grew a conducting nitride in 2 of 10 that did, and only from 450 °C. Of 28 that gave an oxide, another nitride or nothing, it wrongly grew the conductor in 11 (4 with that crowding), and nothing in 14. With O₂ or O₃ as the only co-reactant, all 12 processes of Co, Cu, Ni and W really gave oxides, but it gave the metal in 7. It was off by a mean 122 K (23% of the absolute temperature; +89 K with its sign) in 11 lowest reported temperatures of growth, most of all on the nitrides, against 79 K for guessing their median. In 11 temperatures of decomposition, many only bounds and none on Cu or Ni, it was off by 264 K (51%; +264 K), or 135 K (26%; +84 K) with graphite, against 66 K. Those figures count as 650 °C the 2 that didn't grow below that, and the 7 that didn't decompose (1 with graphite).", "Against the tabulated enthalpies of 26 whole reactions of 12 precursors (halides, carbonyls and RuO₄), for each molecule of precursor, the mean absolute error was 1.57 eV (47% of the mean size) in rev-vdW-DF2, 1.59 (47%) in r²SCAN+rVV10, 1.94 (57%) in optB88-vdW and 1.76 (52%) in RPBE. Every one was too far uphill in every method, so the methods' spread doesn't show this error. VASP repeated three of them in all but RPBE, and was a further 0.05 to 0.36 eV uphill (2% to 13% of the error). In rev-vdW-DF2, 93 differences between them of over 0.3 eV (5.1 on average) were 15% off, and 95% had the right sign. So rev-vdW-DF2 missed our pass mark (0.5 eV and 15%). For 3 that burn two precursors' ligands, the mean absolute error was 5.53 eV (8.9% of the mean size) in rev-vdW-DF2, 4.46 (7.1%) in r²SCAN+rVV10, 5.67 (9.1%) in optB88-vdW and 4.88 (7.8%) in RPBE. So rev-vdW-DF2 missed our pass mark (the same).", "Against 15 barriers of small molecules on Ru, Rh, Ir and NiAl, derived from measurements (three are those of functionals that match molecular beams, one of them RPBE), the mean absolute error was 0.41 eV (46% of the mean size) in rev-vdW-DF2, 0.50 (55%) in r²SCAN+rVV10, 0.35 (39%) in optB88-vdW and 0.16 (18%) in RPBE. On average rev-vdW-DF2 put the 7 from the gas 0.56 eV (77%) too low, the 5 splittings on the surface 0.29 eV (31%) too low and the 3 recombinations 0.28 eV (22%) too high. In rev-vdW-DF2, 29 differences between them of over 0.2 eV (0.87 on average) were 58% off, and 86% had the right sign. So rev-vdW-DF2 missed our pass mark (0.2 eV and 25%, with differences under 50% off and 85% right in sign). RPBE met it. Trends between faces are barely tested. No measured case had a halogen, a precursor or a large ligand, or was on Mo or a silicide.", "Against 9 binding energies of H, O and small molecules on Ru, Rh and Ir, derived from measurements, the mean absolute error was 0.33 eV (29% of the mean size) in rev-vdW-DF2, 0.49 (43%) in r²SCAN+rVV10, 0.33 (29%) in optB88-vdW and 0.29 (25%) in RPBE. In rev-vdW-DF2, all of them were too strong. RPBE's error is mostly that of NH₃ and two alkanes, which it binds too weakly or not at all. In rev-vdW-DF2, 7 differences between them of over 0.2 eV (0.61 on average) were 25% off, and 100% had the right sign. So rev-vdW-DF2 missed our pass mark (0.2 eV and 25%, with differences under 50% off and 85% right in sign). Trends between faces are barely tested. No measured case had a halogen, a precursor or a large ligand, or was on Mo or a compound."], "this_network": {"fragments": 85, "steps": {"with a saddle": 126, "with an estimated top": 1}, "layers": 12}, "how_steps_are_given": "Each functional's list is the reaction energy and the barrier (electronic, in eV), and log10 of the rate constant per second at 200, 300 and 400 °C. All are for the bare face, and count from reactants that lie apart, so crowding changes them. A rate is the constant times each reactant's coverage, and a landing's is for one site at its dose's pressure. The bonds and the prefactor are rev-vdW-DF2's, and the prefactor goes with the electronic barrier at 300 °C. The lists of fastest steps rank only scissions, chosen transfers and desorption, and not additions or most other reverse steps, which may be faster.", "cycle": {"simulation": "rev-vdW-DF2's at 100 °C", "outcome": "self-limited growth, with solid Cu3N (which is unstable to its elements at 300 °C, and so stands for an impure film) favoured", "its last cycle's balance for each Cu atom, to two figures, without traces but with side reactions, which an endless supply of gas can make huge": "0.5 [Cu(iPr-amd)]2(g) + 0.23 (CH3)2NNH2(g) → Cu(s) + 0.49 HiPr-amd(g) + 0.51 CH3CH(CH3)NC(CH3)NC(CH3)CH3(g) + 0.22 CH3NCH2(g) + 0.23 NH3(g)", "route": "One closed route along that cycle's net flows, for one unit of Cu. Others run beside it, so its net reaction needn't be the balance. On balance this route takes up no (CH3)2NNH2.", "net": {"reaction": "1/2 [Cu(iPr-amd)]2(g) → Cu(s) + 1/2 HiPr-amd(g) + 1/2 CH3CH(CH3)NC(CH3)NC(CH3)CH3(g)", "electronic energy, and free energy at 200, 300 and 400 °C with each gas at 1 bar, in eV": {"rev-vdW-DF2": [-0.09, -0.66, -0.77, -0.88], "r²SCAN+rVV10": [-0.15, -0.72, -0.83, -0.95], "optB88-vdW": [-0.02, -0.59, -0.7, -0.81], "RPBE": [-0.32, -0.89, -1.0, -1.11]}, "agreement": "The functionals agree on the sign at 300 °C, where they differ by up to 0.30 eV, or 36% of its mean size.", "by_other_methods": {"about": "Enthalpy at 298 K, partly from measurement. The gases and the solid's free atoms are in each method, in Gaussians, with rev-vdW-DF2's vibrations. The atoms condense by their elements' measured enthalpies of sublimation (CRC Handbook, 2000), and a compound forms from its elements in rev-vdW-DF2. It has no spin–orbit coupling, whose lowering of a heavy atom would put deposition further downhill. No rate or simulation uses it. Against the tabulated enthalpies of 12 reductions of gaseous halides and oxides by H₂, the mean absolute error was 0.46 eV (20% of the mean size) in ωB97M-V, 0.55 (23%) in ωB97M(2) and 0.35 (15%) in CCSD(T). So ωB97M-V missed our pass mark (0.5 eV and 15%). On the 26 reactions by which the slabs' methods were checked, the mean absolute error was 0.72 eV (21% of the mean size) in ωB97M-V, 0.85 (25%) in ωB97M(2) and 0.32 (9.4%) in CCSD(T). On the 3 that burn ligands, the mean absolute error was 1.68 eV (2.7% of the mean size) in ωB97M-V, 1.68 (2.7%) in ωB97M(2) and 0.32 (2.1%) in CCSD(T) (on the 1 that gave a value). No scored case had Rh or Ir.", "enthalpy_at_25_°C_eV": {"ωB97M-V": -0.06, "ωB97M(2)": 0.32}}}, "doses": [{"dose": "[Cu(iPr-amd)]2", "sum": "1/2 [Cu(iPr-amd)]2(g) → Cu(s) + 1/2 HiPr-amd(g) + 1/2 CH3CH(CH3)NC(CH3)NC(CH3)CH3(g)", "steps": [{"step": "[Cu(iPr-amd)]2(g) → 2 Cu(iPr-amd)*", "times": "1/2", "rev-vdW-DF2": [-1.48, 0.0, 3.6, 3.6, 3.5], "r²SCAN+rVV10": [-2.2, 0.0, 3.6, 3.6, 3.5], "optB88-vdW": [-1.76, 0.0, 3.6, 3.6, 3.5], "RPBE": [1.19, 1.19, -14.8, -12.5, -10.8]}, {"step": "Cu(iPr-amd)* → Cu* + iPr-amd*", "rev-vdW-DF2": [0.18, 0.39, 8.2, 8.9, 9.4], "r²SCAN+rVV10": [0.2, 0.37, 8.4, 9.0, 9.5], "optB88-vdW": [0.2, 0.4, 8.0, 8.8, 9.3], "RPBE": [0.36, 0.73, 4.5, 5.8, 6.8], "bonds_at_the_saddle": "Cu–N 3.59 Å", "log10_prefactor": 12.3}, {"step": "iPr-amd* → CH3CH(CH3)NC(CH3)NC(CH3)CH3* + H*", "times": "1/2", "rev-vdW-DF2": [0.65, 1.07, 3.3, 5.0, 6.3], "r²SCAN+rVV10": [0.49, 1.08, 3.2, 5.0, 6.2], "optB88-vdW": [0.74, 1.12, 2.8, 4.6, 5.9], "RPBE": [0.98, 1.2, 2.0, 3.9, 5.3], "bonds_at_the_saddle": "C–H 1.86 Å", "log10_prefactor": 14.5}, {"step": "iPr-amd* + H* → HiPr-amd*", "times": "1/2", "rev-vdW-DF2": [-0.19, 0.75, 5.6, 7.0, 8.0], "r²SCAN+rVV10": [0.04, 0.89, 4.2, 5.8, 7.0], "optB88-vdW": [-0.23, 0.8, 5.2, 6.6, 7.7], "RPBE": [-0.55, 0.78, 5.4, 6.8, 7.8], "bonds_at_the_saddle": "N–H 1.54 Å", "log10_prefactor": 13.6}, {"step": "HiPr-amd* → HiPr-amd(g)", "times": "1/2", "rev-vdW-DF2": [1.07, 1.07, 7.7, 9.5, 10.8], "r²SCAN+rVV10": [1.36, 1.36, 4.6, 6.9, 8.6], "optB88-vdW": [1.24, 1.24, 5.8, 8.0, 9.5], "RPBE": [-0.47, 0.0, 13.0, 13.1, 13.1], "log10_prefactor": 18.9}, {"step": "CH3CH(CH3)NC(CH3)NC(CH3)CH3* → CH3CH(CH3)NC(CH3)NC(CH3)CH3(g)", "times": "1/2", "rev-vdW-DF2": [1.03, 1.03, 9.4, 11.2, 12.4], "r²SCAN+rVV10": [1.54, 1.54, 3.9, 6.7, 8.6], "optB88-vdW": [1.11, 1.11, 8.5, 10.5, 11.8], "RPBE": [-1.11, 0.0, 13.0, 13.1, 13.1], "log10_prefactor": 20.2}, {"step": "Cu* → Cu(s)", "reaction_energy_eV": {"rev-vdW-DF2": -0.81, "r²SCAN+rVV10": -0.97, "optB88-vdW": -0.76, "RPBE": -0.7}}]}]}, "competing_reactions": {"fastest_steps_of_each_reactant_and_ligand": {"Cu(iPr-amd)*": [{"step": "Cu(iPr-amd)* → Cu* + iPr-amd*", "values": "as above"}, {"step": "Cu(iPr-amd)* → Cu(CH3CH(CH3)NC(CH3)NC(CH3)CH3)* + H*", "rev-vdW-DF2": [-0.06, 0.79, 6.9, 8.1, 8.9], "r²SCAN+rVV10": [-0.04, 0.82, 6.5, 7.8, 8.6], "optB88-vdW": [-0.01, 0.83, 6.4, 7.6, 8.5], "RPBE": [-0.53, 0.73, 7.5, 8.6, 9.3], "bonds_at_the_saddle": "C–H 1.62 Å", "log10_prefactor": 15.0}, {"step": "Cu(iPr-amd)* + H* → Cu* + HiPr-amd*", "note": "Its top is the highest of several saddles.", "rev-vdW-DF2": [-0.01, 0.77, 5.3, 6.7, 7.6], "r²SCAN+rVV10": [0.24, 0.88, 4.1, 5.6, 6.8], "optB88-vdW": [-0.03, 0.81, 4.8, 6.3, 7.3], "RPBE": [-0.19, 0.99, 2.9, 4.7, 6.0], "bonds_at_the_saddle": "Cu–N 1.99 Å, N–H 1.62 Å", "log10_prefactor": 13.4}, {"step": "Cu(iPr-amd)* → Cu(iPr-amd)(g)", "rev-vdW-DF2": [2.94, 2.94, -11.4, -6.1, -2.4], "r²SCAN+rVV10": [3.56, 3.56, -18.1, -11.6, -7.1], "optB88-vdW": [3.12, 3.12, -13.3, -7.7, -3.8], "RPBE": [1.17, 1.17, 7.4, 9.4, 10.8], "log10_prefactor": 19.7}], "(CH3)2NNH2*": [{"step": "(CH3)2NNH2* → (CH3)2NNH2(g)", "rev-vdW-DF2": [0.9, 0.9, 8.6, 10.1, 11.1], "r²SCAN+rVV10": [1.18, 1.18, 5.6, 7.6, 9.0], "optB88-vdW": [0.96, 0.96, 8.0, 9.6, 10.7], "RPBE": [-0.2, 0.0, 13.0, 13.1, 13.1], "log10_prefactor": 18.0}, {"step": "(CH3)2NNH2* → N(CH3)2* + NH2*", "rev-vdW-DF2": [-0.48, 0.88, 5.5, 6.9, 8.0], "r²SCAN+rVV10": [-0.72, 0.86, 5.7, 7.1, 8.1], "optB88-vdW": [-0.5, 0.81, 6.2, 7.5, 8.5], "RPBE": [-0.37, 0.84, 5.9, 7.3, 8.3], "bonds_at_the_saddle": "N–N 2.17 Å", "log10_prefactor": 14.7}, {"step": "(CH3)2NNH2* → CH3N(CH2)NH2* + H*", "rev-vdW-DF2": [0.58, 1.16, 2.6, 4.5, 5.8], "r²SCAN+rVV10": [0.41, 1.21, 2.1, 4.0, 5.4], "optB88-vdW": [0.66, 1.23, 1.9, 3.9, 5.3], "RPBE": [0.77, 1.17, 2.5, 4.4, 5.7], "bonds_at_the_saddle": "C–H 1.92 Å", "log10_prefactor": 14.7}], "iPr-amd*": [{"step": "iPr-amd* → CH3CH(CH3)NC(CH3)NC(CH3)CH3* + H*", "values": "as above"}]}, "the_precursor_alone": {"about": "One dose and purge of the precursor on the clean face at 400 °C, in rev-vdW-DF2's simulation.", "gases_given_off_less_taken_up_per_nm2": {"CH3CH(CH3)NC(CH3)NC(CH3)CH3(g)": 18000, "[Cu(iPr-amd)]2(g)": -10000, "H2(g)": 7600, "HiPr-amd(g)": 2800, "CH3CN(g)": 0.072, "CH3CCH(g)": 0.026, "CH4(g)": 0.018}, "left_on_each_nm2": {}, "one_of_its_routes": "[Cu(iPr-amd)]2(g) → 2 Cu(s) + 2 CH3CH(CH3)NC(CH3)NC(CH3)CH3(g) + H2(g)", "steps": [{"step": "[Cu(iPr-amd)]2(g) → 2 Cu(iPr-amd)*", "values": "as above"}, {"step": "Cu(iPr-amd)* → Cu* + iPr-amd*", "times": "2", "values": "as above"}, {"step": "iPr-amd* → CH3CH(CH3)NC(CH3)NC(CH3)CH3* + H*", "times": "2", "values": "as above"}, {"step": "CH3CH(CH3)NC(CH3)NC(CH3)CH3* → CH3CH(CH3)NC(CH3)NC(CH3)CH3(g)", "times": "2", "values": "as above"}, {"step": "2 H* → H2*", "rev-vdW-DF2": [0.37, 0.91, 4.5, 6.2, 7.4], "r²SCAN+rVV10": [0.67, 1.01, 3.6, 5.4, 6.7], "optB88-vdW": [0.27, 0.94, 4.3, 6.0, 7.2], "RPBE": [0.19, 0.94, 4.3, 6.0, 7.2], "bonds_at_the_saddle": "H–H 1.00 Å", "log10_prefactor": 14.2}, {"step": "H2* → H2(g)", "rev-vdW-DF2": [0.04, 0.04, 11.2, 11.1, 11.0], "r²SCAN+rVV10": [0.05, 0.05, 11.1, 11.1, 11.0], "optB88-vdW": [0.05, 0.05, 11.1, 11.0, 11.0], "RPBE": [-0.02, 0.0, 11.9, 11.6, 11.5], "log10_prefactor": 11.4}, {"step": "Cu* → Cu(s)", "times": "2", "values": "as above"}]}, "by_thermodynamics": {"about": "Each reactant's most favourable overall reaction by itself or with the film, whatever its rate, among the calculated solids and this network's gases, by rev-vdW-DF2's free energy at 300 °C.", "[Cu(iPr-amd)]2": {"reaction": "[Cu(iPr-amd)]2(g) → 2 Cu(s) + 15/2 C(s) + 2 N2(g) + 17/2 CH4(g)", "electronic energy, and free energy at 200, 300 and 400 °C with each gas at 1 bar, in eV": {"rev-vdW-DF2": [-4.0, -11.11, -12.42, -13.7], "r²SCAN+rVV10": [-4.18, -11.29, -12.59, -13.87], "optB88-vdW": [-4.13, -11.24, -12.54, -13.82], "RPBE": [-5.37, -12.48, -13.78, -15.06]}, "agreement": "The functionals agree on the sign at 300 °C, where they differ by up to 1.36 eV, or 11% of its mean size."}, "(CH3)2NNH2": {"reaction": "(CH3)2NNH2(g) → N2(g) + 2 CH4(g)", "electronic energy, and free energy at 200, 300 and 400 °C with each gas at 1 bar, in eV": {"rev-vdW-DF2": [-1.71, -3.26, -3.54, -3.81], "r²SCAN+rVV10": [-1.76, -3.32, -3.59, -3.87], "optB88-vdW": [-1.83, -3.38, -3.66, -3.94], "RPBE": [-2.3, -3.86, -4.13, -4.41]}, "agreement": "The functionals agree on the sign at 300 °C, where they differ by up to 0.59 eV, or 16% of its mean size."}}, "decomposition_in_the_gas": {"method": "Single points in Gaussian bases in our DFT code, on PBE0-D3(BJ) structures, for the single steps that a search with the learned potential OrbMol-v2 found likeliest. Saddles have transition-state theory's rates, and bonds that break without one a ceiling, from rejoining at every collision. The rates are for 10 Pa of the vapour in 100 Pa of N2, and are forward ones alone, so less is lost where the products rejoin. Surfaces, chains and routes of several steps aren't counted, and can be far faster. Against 5 measured rates of silanes' and aluminium alkyls' eliminations at high pressure, the rates were off by a mean factor of 18.1 in ωB97M-V, 19.8 in PBE0-D3(BJ) and 86.0 in r²SCAN-D4. As free-energy barriers, in ωB97M-V, 8 differences between them of over 0.2 eV (0.68 on average) were 29% off, and 100% had the right sign. So ωB97M-V missed our pass mark (tenfold, with differences under 50% off and 85% right in sign). No transition metal's rate was checked, nor the slowing at low pressure. These rates aren't in the simulation.", "[Cu(iPr-amd)]2": {"fastest_at_400_°C": "Cu(iPr-amd) → CuH + CH3CH(CH3)NC(CH3)NC(CH3)CH3", "doubts": ["These are the rates of the route through single Cu(iPr-amd) alone, and neither the vapour's rate nor a ceiling on it: at 300 °C it's mostly oligomers, which may decompose far faster by themselves."], "log10 of the calculated channels' forward rate per second at 200, 300 and 400 °C": {"ωB97M-V": [-9.6, -4.2, -0.9], "PBE0-D3(BJ)": [-11.1, -5.0, -1.5], "r²SCAN-D4": [-12.3, -6.6, -3.1], "ωB97M(2)": [-13.4, -6.9, -2.8]}, "notes_on_the_results": {"doubts": ["The splitting of Cu2(iPr-amd)2 isn't counted as decomposition. In ωB97M-V, under 0.1% of the formula units in 10 Pa are single Cu(iPr-amd) at 100 °C, and under 0.1% at 400 °C. The total lacks their reactions with each other, and the oligomers' own channels."]}}, "(CH3)2NNH2": {"fastest_at_400_°C": "(CH3)2NNH2 → N(CH3)2 + NH2", "log10 of a ceiling on the calculated channels' forward rate per second at 200, 300 and 400 °C": {"ωB97M-V": [-9.6, -1.7], "PBE0-D3(BJ)": [-8.5, -4.0, -1.1], "r²SCAN-D4": [-6.3, -2.5, 0.1], "ωB97M(2)": [-10.2, -5.3, -2.0], "CCSD(T)": [-9.4, -4.7, -1.6]}}}}, "simulated_growth": {"about": "Simulated every 25 °C. Growth is the metal's atoms a nm² in the last cycle, and counts from 0.15. It's unlimited, as in chemical vapour deposition, if it's over 30 or if a dose of the precursor by itself still deposits over a quarter as much after 200 to 1,900 s of it, on the shared steps, which lack any traps or routes that this cycle's add. That deposit may then still be changing, by tenfold or more. What one reactant deposits otherwise is named at about that share, and etching is a net loss of the metal. Such rates assume an endless supply of gas. Self-limited growth needn't be saturated, since the cycle may clear the residues that stop a reactant by itself. A window is where growth is self-limited, the metal's share of the deposit is within 9 at.% of the film's, the precursor doesn't go on depositing with its residues, and no foreign solid is named. One is named only if it's favoured at the end of every dose (in unlimited growth, of the precursor's), among the elements and the incomplete set of compounds, nearly all binary, that were calculated. The face also has to hold over one atom a nm² of each of its foreign elements, even if only in whole ligands, so a solid may be favoured within a window too. Of several, the one that gains most for each of its atoms is named, though another may be more stable. All four functionals put every checked deposition from a halide, a carbonyl or RuO4 too far uphill, by about half of its enthalpy's mean size, so a lack of growth, or etching, may be false even where they agree.", "doubt": "As the precursor lands, a ligand already lets go of much of its hold on the metal, so its binding includes that, and its first barriers aren't those of the whole molecule. Whether a search finds such a form is partly chance, and can make similar precursors' binding differ by over 2 eV. The precursor's carbon has no sink in the model's main runs, so any that stays shuts the face, and limits the growth by assumption. A lack of deposition by the precursor alone, or a window's upper end, is therefore no sign that it's stable. In the other limit, if its carbon can also become graphite with no barrier, which may be too easy, the precursor alone first goes on depositing at 50 °C in rev-vdW-DF2. Only bare C atoms and chains become graphite, so any other fragments can jam the face, and delay that by over 100 K. Growth counts as self-limited at 100 °C in rev-vdW-DF2, though it's unlimited at a lower temperature. Only thresholds tell the two apart, so it may still rise in step with the dose. Near or below the simulated amounts of NH* and N*, DFT's layers rebuild the face or react, so their saturation is unsure, and a real face may go on reacting.", "rev-vdW-DF2": {"outcomes": {"50 to 75 °C": "unlimited growth, with solid Cu3N (which is unstable to its elements at 300 °C, and so stands for an impure film) favoured", "100 °C": "self-limited growth, with solid Cu3N (which is unstable to its elements at 300 °C, and so stands for an impure film) favoured", "125 to 200 °C": "unlimited growth, with solid Cu3N (which is unstable to its elements at 300 °C, and so stands for an impure film) favoured", "225 to 300 °C": "unlimited growth", "325 to 650 °C": "unlimited growth, with solid C favoured"}, "°C": [100, 150, 200, 250, 300, 350, 400], "Cu in a cycle": [26, 97, 240, 820, 3200, 11000, 21000], "Cu from the precursor alone, with no sink for its carbon": [5.0, 32, 250, 1200, 4300, 12000, 21000], "Cu from the precursor alone, if its residues can form solids, and its carbon graphite, with no barrier": [5.0, 32, 250, 1200, 4300, 12000, 21000], "C left in broken ligands by its first dose": [4.0, 13, 1.1, 0.5, 0.12, 0.018, 0.015]}, "r²SCAN+rVV10": {"outcomes": {"50 to 100 °C": "unlimited growth, with solid Cu3N (which is unstable to its elements at 300 °C, and so stands for an impure film) favoured", "125 to 275 °C": "unlimited growth", "300 to 650 °C": "unlimited growth, with solid C favoured"}, "°C": [100, 150, 200, 250, 300, 350, 400], "Cu in a cycle": [11, 500, 2900, 17000, 80000, 200000, 200000], "Cu from the precursor alone, with no sink for its carbon": [5.7, 550, 5900, 31000, 110000, 210000, 200000], "Cu from the precursor alone, if its residues can form solids, and its carbon graphite, with no barrier": [5.7, 550, 5900, 31000, 110000, 210000, 200000], "still_changing_in_the_last_cycle": "175 °C", "C left in broken ligands by its first dose": [11, 10, 10, 10, 4.0, 2.3, 2.2]}, "optB88-vdW": {"outcomes": {"50 to 150 °C": "unlimited growth, with solid Cu3N (which is unstable to its elements at 300 °C, and so stands for an impure film) favoured", "175 to 350 °C": "unlimited growth", "375 to 650 °C": "unlimited growth, with solid C favoured"}, "°C": [100, 150, 200, 250, 300, 350, 400], "Cu in a cycle": [16, 180, 430, 2100, 8400, 24000, 55000], "Cu from the precursor alone, with no sink for its carbon": [11, 61, 430, 2200, 8400, 24000, 55000], "Cu from the precursor alone, if its residues can form solids, and its carbon graphite, with no barrier": [11, 61, 430, 2200, 8400, 24000, 55000], "C left in broken ligands by its first dose": [2.7, 9.6, 1.2, 0.52, 0.43, 0.065, 0.022]}, "RPBE": {"outcomes": {"50 to 300 °C": "no growth of Cu", "325 to 625 °C": "no growth of Cu, with solid C favoured", "650 °C": "unlimited growth, with solid C favoured"}, "°C": [100, 150, 200, 250, 300, 350, 400], "Cu in a cycle": [0, 0, 0, 0, 0, 0, 0], "Cu from the precursor alone, with no sink for its carbon": [0, 0, 0, 0, 0, 0, 0], "Cu from the precursor alone, if its residues can form solids, and its carbon graphite, with no barrier": [0, 0, 0, 0, 0, 0, 0], "C left in broken ligands by its first dose": [0, 0, 0, 0, 0.013, 0.092, 0.44], "at_400_°C_where_the_cycles_give_no_growth": {"left_on_each_nm2": {"Cu(CH3CH(CH3)NC(CH3)NC(CH3)CH3)*": 0.64}, "most_limiting_step": "The face is still slowly filling with C and N, of which the doses remove less than they bring."}}, "rev-vdW-DF2, if every adsorbate crowds every other": {"50 to 100 °C": "no growth of Cu", "125 to 325 °C": "unlimited growth", "350 to 650 °C": "unlimited growth, with solid C favoured"}}, "one_simulated_cycle": {"about": "Cycle 100 of rev-vdW-DF2's simulation at 100 °C, on each nm². Only the largest amounts are given.", "doses": [{"dose": "[Cu(iPr-amd)]2", "gases_given_off_less_taken_up": {"[Cu(iPr-amd)]2(g)": -13, "CH3CH(CH3)NC(CH3)NC(CH3)CH3(g)": 13, "HiPr-amd(g)": 13, "NH3(g)": 0.32, "H2(g)": 0.012}, "left_after_its_purge": {"N*": 4.7, "NH*": 1.6, "Cu(CH3CH(CH3)NC(CH3)NC(CH3)CH3)*": 0.94}}, {"dose": "(CH3)2NNH2", "gases_given_off_less_taken_up": {"(CH3)2NNH2(g)": -5.9, "CH3NCH2(g)": 5.7, "NH3(g)": 5.5, "HN(CH3)2(g)": 0.16, "CH3CH(CH3)NC(CH3)NC(CH3)CH3(g)": 0.15, "HiPr-amd(g)": 0.13, "H2(g)": 0.094}, "left_after_its_purge": {"N*": 4.7, "NH*": 1.9, "Cu(CH3CH(CH3)NC(CH3)NC(CH3)CH3)*": 0.71}}]}, "simulated_window_up_to_400_°C": {"rev-vdW-DF2": "none", "r²SCAN+rVV10": "none", "optB88-vdW": "none", "RPBE": "none", "agreement": "No functional has one.", "rev-vdW-DF2, if every adsorbate crowds every other": "none", "self-limited growth, without the window's other conditions": {"rev-vdW-DF2": "100 °C", "r²SCAN+rVV10": "none", "optB88-vdW": "none", "RPBE": "none"}}}